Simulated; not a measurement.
{"formula": "PuOs3B2", "space_group": "P6/mmm", "property": "plasma frequency and Fermi velocity", "method": {"name": "r²SCAN", "program": "The DFT code and BoltzTraP2 26.3.1", "known_error": "In our tests on 28 metals, its plasma frequencies missed the measured ones by 13% in the median and were mostly too high, most of all in the magnets Fe and FeSn, at 1.7 and 2.6 times the measured."}, "notes": ["BoltzTraP2 interpolated the bands from 1586 irreducible k-points. The sums over the Fermi surface are at 300 K, without spin–orbit coupling, averaged over magnetic domains. The plasma frequency is Drude's, unscreened. All electrons are taken to have one mean free path λ, which isn't calculated. Correlations that make electrons heavier are left out.", "In reality an actinide's 5f bands are much changed by spin–orbit coupling and by correlation, which are left out, so these figures are only a rough guide wherever those bands reach the Fermi level.", "These are the figures of the magnetic order that is given, and can change much with that order.", "The remaining notes are on the crystal's structure and ground state.", "A partly filled 5f shell has several states in r²SCAN, and a calculation can end in one that is up to 0.1 eV per atom above the lowest, with another gap and another ranking of the magnetic orders. In our tests, r²SCAN's volumes for metals with moments on plutonium ran from 6% too small to 10% too large.", "The ground state's moments on plutonium are the spins alone, without the orbital moments that spin–orbit coupling brings. The real moments on plutonium, and their order, may be quite different, and in many such metals they vanish.", "DFT can miss strong correlation in the 5f bands of plutonium, so the real states at the Fermi level may be quite different.", "r²SCAN can give a metal moments that are too large, or that the real one lacks, and can choose the wrong order."], "structure": {"cell": {"a": 5.569, "c": 2.967}, "sites": [["Pu", "1a", 0, 0, 0], ["Os", "3g", 0.5, 0, 0.5], ["B", "2c", "1/3", "2/3", 0]], "relaxed_in": "r²SCAN", "starting_structure": "a calculated one from the Materials Project"}, "values": {"plasma_frequency_eV": 3.34, "rms_fermi_velocity_1e5_m_per_s": 3.03, "resistivity_times_mean_free_path_1e-16_ohm_m2": 14.3, "lowest_plasma_frequency_eV": 3.16, "highest_plasma_frequency_eV": 3.66, "resistivity_times_mean_free_path_along_best_axis_1e-16_ohm_m2": 12.0, "resistivity_times_mean_free_path_along_worst_axis_1e-16_ohm_m2": 15.9}, "ground_state": {"method": "r²SCAN", "program": "dft", "energy_above_hull_meV_per_atom": 34, "magnetic_order": "antiferromagnetic"}, "notes_on_the_results": {"notes": ["The plasma frequency is 3.16 eV in the ab plane and 3.66 along c, with a root mean square of 3.34. On their own k-mesh, these sums have 0.62 states per eV and atom at the Fermi level.", "The resistivity times λ is 15.9 × 10⁻¹⁶ Ω m² in the ab plane and 12.0 along c, with a harmonic mean of 14.3."]}, "run_times": {"this_property": ["r²SCAN single point with band energies, 9 runs (12 atoms, 1,000 k-points, spin-polarised): from 83 s (bands at 231 k-points) to 1.8 min (bands at 528 k-points) on 16 vCPUs (AMD EPYC), summing to 14 min.", "BoltzTraP2, band interpolation and Boltzmann transport, 4 runs (12 atoms, 18 bands): from 7 s (231 irreducible k-points) to 25 s (1,586 irreducible k-points) on 4 vCPUs (AMD EPYC), summing to 51 s.", "Together these used 3.8 vCPU-hours."]}}